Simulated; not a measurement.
{"series": "Crystals of Re with 3 ligands bound by 1 C, 1 ligand bound by 5 C", "what_changes": "the ligands, or the crystal's form", "about": "These values are gathered from the members' own records, and the series may have further members that aren't given here. A pair of members is compared in the methods that have both. The methods disagree on it if two put it in opposite orders, each by more than any stated margin, and it's otherwise too close to tell if one is within that margin. Signs are counted likewise. A percentage is null where the mean size is within the margin. Agreement between methods doesn't show that they're right.", "quantities": [{"quantity": "the static energy of sublimation, in kJ/mol", "methods_and_checks": ["Plane-wave PAW DFT in VASP 6.6.1, at 520 eV, without spin–orbit coupling. rev-vdW-DF2 relaxed the crystal, with its cell and in its starting symmetry unless a mode at Γ proved clearly unstable, and the free molecule. r²SCAN-D4, r²SCAN+rVV10 and, in all but the dearest crystals, PBE0-D4 are single points on those structures. The compound is taken to stay this crystal and to evaporate whole: melting, other crystal forms, the loss of a ligand and decomposition weren't calculated, so a value doesn't show that it can be sublimed. In a check against measurements, rev-vdW-DF2 met our marks for enthalpies and temperatures, but missed our mark for changes between like compounds. They're mostly halides, carbonyls, cyclopentadienyls and β-diketonates, with no amide or alkoxide. Some vibrations, single points and gases' shapes were redone after its first scores. On 69 measured crystals the enthalpy's mean error was 13% in rev-vdW-DF2, 13% in r²SCAN-D4, 19% in r²SCAN+rVV10 and 11% in PBE0-D4, with biases of +8%, +3%, +17% and +3%. Part of that is the measurements', as two of one compound differ by 13% on average, in the 39 that have several. In rev-vdW-DF2 the change between 92 like pairs was off by 14 kJ/mol (81% of its mean size), with the right sign in 40 of the 53 changes of 10 kJ/mol or more. On 29, the kelvins at which a measured pressure is reached were off by 8%, 12%, 8% and 12%, in that order of methods, and the pressures by a mean 1.0, 1.6, 1.0 and 1.7 powers of ten. For the 16 metal-organics, hypothetical packings included, log10 of the calculated pressure over the measured one averaged +1.2, +1.9, +0.1 and +2.4, and 9 M(acac)3's entropies of sublimation were 12 to 20% too high, which r²SCAN+rVV10's high enthalpies offset. Hypothetical packings were off by 24% in 25 enthalpies and 15% in 6 temperatures, in rev-vdW-DF2. The worst temperature, ZrBr4's, was off by -44%."], "members": [{"member": "Re(C5H5)(CO)3 (C5H5 is c1cc[cH-]c1) in P2_1/c, hypothetical, packed as its analogue in COD 4103816", "note": "Free Re(C5H5)(CO)3 has 1 mode under 15 cm⁻¹ in size. Unless it's only a group's turning, such a mode swings too far in the harmonic model, and each may overstate the pressure two to four times.", "rev-vdW-DF2": 90.7, "r²SCAN-D4": 87.9, "r²SCAN+rVV10": 99.4, "PBE0-D4": 87.9}, {"member": "Re(C6H5O)(CO)3 (C6H5O is [O-]C=C1C=CC=C1) in P2_1/c, COD 2018423", "rev-vdW-DF2": 107.4, "r²SCAN-D4": 105.1, "r²SCAN+rVV10": 118.2, "PBE0-D4": 103.9}, {"member": "Re(C7H11)(CO)3 (C7H11 is C=C(C)[CH-]C(=C)C) in P2_1/m, hypothetical, packed as its analogue in COD 4082505", "rev-vdW-DF2": 97.1, "r²SCAN-D4": 90.9, "r²SCAN+rVV10": 104.8, "PBE0-D4": 88.2}, {"member": "Re(C8H7)(CO)3 (C8H7 is C1=Cc2ccc[c-]2C1) in P-1, COD 4060607", "note": "Free Re(C8H7)(CO)3 has 1 mode under 15 cm⁻¹ in size. Unless it's only a group's turning, such a mode swings too far in the harmonic model, and each may overstate the pressure two to four times.", "rev-vdW-DF2": 104.6, "r²SCAN-D4": 99.7, "r²SCAN+rVV10": 112.5, "PBE0-D4": 99.8}, {"member": "Re(C10H15)(CO)3 (C10H15 is CC1=C(C)CC(C)=C(C)[CH-]1) in P2_1/c, hypothetical, packed as its analogue in COD 7052727", "rev-vdW-DF2": 97.9, "r²SCAN-D4": 91.7, "r²SCAN+rVV10": 105.8, "PBE0-D4": 87.9}, {"member": "Re(C10H8N)(CO)3 (C10H8N is C1=C[N-]C(=C2C=CC=C2)C=C1) in P2_1/c, COD 4064749", "note": "Free Re(C10H8N)(CO)3 has 1 mode under 15 cm⁻¹ in size. Unless it's only a group's turning, such a mode swings too far in the harmonic model, and each may overstate the pressure two to four times.", "rev-vdW-DF2": 121.5, "r²SCAN-D4": 118.0, "r²SCAN+rVV10": 132.0, "PBE0-D4": 117.8}, {"member": "Re(C5H4I)(CO)3 (C5H4I is Ic1cc[cH-]c1) in P2_12_12_1, COD 2017414", "note": "Free Re(C5H4I)(CO)3 has 1 mode under 15 cm⁻¹ in size. Unless it's only a group's turning, such a mode swings too far in the harmonic model, and each may overstate the pressure two to four times.", "rev-vdW-DF2": 100.9, "r²SCAN-D4": 95.4, "r²SCAN+rVV10": 108.0, "PBE0-D4": 102.4}], "agreement": {"margin": 2.0, "all methods": {"on_each_member's_sign": {"agree": 7, "disagree": 0}, "on_each_pair's_order": {"agree": 16, "disagree": 1, "too_close_to_tell": 4}}, "r²SCAN-D4 against rev-vdW-DF2": {"on_each_member's_sign": {"agree": 7, "disagree": 0}, "on_each_pair's_order": {"agree": 20, "disagree": 0, "too_close_to_tell": 1}, "mean_difference": -4.49, "mean_absolute_difference_as_percent_of_the_mean_size": 4.4, "mean_absolute_difference_in_changes_between_members_as_percent_of_their_mean_size": 17.1}, "r²SCAN+rVV10 against rev-vdW-DF2": {"on_each_member's_sign": {"agree": 7, "disagree": 0}, "on_each_pair's_order": {"agree": 20, "disagree": 0, "too_close_to_tell": 1}, "mean_difference": 8.66, "mean_absolute_difference_as_percent_of_the_mean_size": 8.4, "mean_absolute_difference_in_changes_between_members_as_percent_of_their_mean_size": 14.6}, "PBE0-D4 against rev-vdW-DF2": {"on_each_member's_sign": {"agree": 7, "disagree": 0}, "on_each_pair's_order": {"agree": 16, "disagree": 1, "too_close_to_tell": 4}, "mean_difference": -4.6, "mean_absolute_difference_as_percent_of_the_mean_size": 4.9, "mean_absolute_difference_in_changes_between_members_as_percent_of_their_mean_size": 40.1}}}, {"quantity": "the temperature at which the crystal's vapour pressure is 133 Pa, in K", "methods_and_checks": ["Plane-wave PAW DFT in VASP 6.6.1, at 520 eV, without spin–orbit coupling. rev-vdW-DF2 relaxed the crystal, with its cell and in its starting symmetry unless a mode at Γ proved clearly unstable, and the free molecule. r²SCAN-D4, r²SCAN+rVV10 and, in all but the dearest crystals, PBE0-D4 are single points on those structures. The compound is taken to stay this crystal and to evaporate whole: melting, other crystal forms, the loss of a ligand and decomposition weren't calculated, so a value doesn't show that it can be sublimed. Every method shares rev-vdW-DF2's harmonic vibrations. The crystal has no thermal expansion or disorder, which overstates the entropy of sublimation and the pressure. The gas is ideal, with one conformer and any mirror image. Above its melting point the real pressure is the liquid's, which is lower. In a check against measurements, rev-vdW-DF2 met our marks for enthalpies and temperatures, but missed our mark for changes between like compounds. They're mostly halides, carbonyls, cyclopentadienyls and β-diketonates, with no amide or alkoxide. Some vibrations, single points and gases' shapes were redone after its first scores. On 69 measured crystals the enthalpy's mean error was 13% in rev-vdW-DF2, 13% in r²SCAN-D4, 19% in r²SCAN+rVV10 and 11% in PBE0-D4, with biases of +8%, +3%, +17% and +3%. Part of that is the measurements', as two of one compound differ by 13% on average, in the 39 that have several. In rev-vdW-DF2 the change between 92 like pairs was off by 14 kJ/mol (81% of its mean size), with the right sign in 40 of the 53 changes of 10 kJ/mol or more. On 29, the kelvins at which a measured pressure is reached were off by 8%, 12%, 8% and 12%, in that order of methods, and the pressures by a mean 1.0, 1.6, 1.0 and 1.7 powers of ten. For the 16 metal-organics, hypothetical packings included, log10 of the calculated pressure over the measured one averaged +1.2, +1.9, +0.1 and +2.4, and 9 M(acac)3's entropies of sublimation were 12 to 20% too high, which r²SCAN+rVV10's high enthalpies offset. Hypothetical packings were off by 24% in 25 enthalpies and 15% in 6 temperatures, in rev-vdW-DF2. The worst temperature, ZrBr4's, was off by -44%."], "members": [{"member": "Re(C5H5)(CO)3 (C5H5 is c1cc[cH-]c1) in P2_1/c, hypothetical, packed as its analogue in COD 4103816", "note": "Free Re(C5H5)(CO)3 has 1 mode under 15 cm⁻¹ in size. Unless it's only a group's turning, such a mode swings too far in the harmonic model, and each may overstate the pressure two to four times.", "rev-vdW-DF2": 337.0, "r²SCAN-D4": 326.0, "r²SCAN+rVV10": 373.0, "PBE0-D4": 326.0}, {"member": "Re(C6H5O)(CO)3 (C6H5O is [O-]C=C1C=CC=C1) in P2_1/c, COD 2018423", "rev-vdW-DF2": 368.0, "r²SCAN-D4": 360.0, "r²SCAN+rVV10": 408.0, "PBE0-D4": 355.0}, {"member": "Re(C7H11)(CO)3 (C7H11 is C=C(C)[CH-]C(=C)C) in P2_1/m, hypothetical, packed as its analogue in COD 4082505", "rev-vdW-DF2": 351.0, "r²SCAN-D4": 327.0, "r²SCAN+rVV10": 381.0, "PBE0-D4": 317.0}, {"member": "Re(C8H7)(CO)3 (C8H7 is C1=Cc2ccc[c-]2C1) in P-1, COD 4060607", "note": "Free Re(C8H7)(CO)3 has 1 mode under 15 cm⁻¹ in size. Unless it's only a group's turning, such a mode swings too far in the harmonic model, and each may overstate the pressure two to four times.", "rev-vdW-DF2": 355.0, "r²SCAN-D4": 337.0, "r²SCAN+rVV10": 384.0, "PBE0-D4": 338.0}, {"member": "Re(C10H15)(CO)3 (C10H15 is CC1=C(C)CC(C)=C(C)[CH-]1) in P2_1/c, hypothetical, packed as its analogue in COD 7052727", "rev-vdW-DF2": 355.0, "r²SCAN-D4": 332.0, "r²SCAN+rVV10": 386.0, "PBE0-D4": 317.0}, {"member": "Re(C10H8N)(CO)3 (C10H8N is C1=C[N-]C(=C2C=CC=C2)C=C1) in P2_1/c, COD 4064749", "note": "Free Re(C10H8N)(CO)3 has 1 mode under 15 cm⁻¹ in size. Unless it's only a group's turning, such a mode swings too far in the harmonic model, and each may overstate the pressure two to four times.", "rev-vdW-DF2": 384.0, "r²SCAN-D4": 373.0, "r²SCAN+rVV10": 420.0, "PBE0-D4": 372.0}, {"member": "Re(C5H4I)(CO)3 (C5H4I is Ic1cc[cH-]c1) in P2_12_12_1, COD 2017414", "note": "Free Re(C5H4I)(CO)3 has 1 mode under 15 cm⁻¹ in size. Unless it's only a group's turning, such a mode swings too far in the harmonic model, and each may overstate the pressure two to four times.", "rev-vdW-DF2": 357.0, "r²SCAN-D4": 337.0, "r²SCAN+rVV10": 384.0, "PBE0-D4": 363.0}], "agreement": {"margin": 5.0, "all methods": {"on_each_member's_sign": {"agree": 7, "disagree": 0}, "on_each_pair's_order": {"agree": 12, "disagree": 3, "too_close_to_tell": 6}}, "r²SCAN-D4 against rev-vdW-DF2": {"on_each_member's_sign": {"agree": 7, "disagree": 0}, "on_each_pair's_order": {"agree": 15, "disagree": 0, "too_close_to_tell": 6}, "mean_difference": -16.4, "mean_absolute_difference_as_percent_of_the_mean_size": 4.6, "mean_absolute_difference_in_changes_between_members_as_percent_of_their_mean_size": 45.8}, "r²SCAN+rVV10 against rev-vdW-DF2": {"on_each_member's_sign": {"agree": 7, "disagree": 0}, "on_each_pair's_order": {"agree": 15, "disagree": 0, "too_close_to_tell": 6}, "mean_difference": 32.7, "mean_absolute_difference_as_percent_of_the_mean_size": 9.1, "mean_absolute_difference_in_changes_between_members_as_percent_of_their_mean_size": 33.3}, "PBE0-D4 against rev-vdW-DF2": {"on_each_member's_sign": {"agree": 7, "disagree": 0}, "on_each_pair's_order": {"agree": 13, "disagree": 3, "too_close_to_tell": 5}, "mean_difference": -17.0, "mean_absolute_difference_as_percent_of_the_mean_size": 5.2, "mean_absolute_difference_in_changes_between_members_as_percent_of_their_mean_size": 103.4}}}]}